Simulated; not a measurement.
{"formula": "AgCuAl2Te4", "space_group": "I-4", "property": "electronic permittivity and Born charges", "method": {"name": "HSE06 perturbation theory, with the ions held, on the structure from r²SCAN+rVV10", "program": "dft", "known_error": "In our tests of HSE06 on 19 crystals without moments, the electronic permittivity was typically 2% from the measured one, and at worst 35% too low."}, "notes": ["Those differ slightly, which adds to the error of any difference between the runs, and can by itself fail a check.", "The indices and the reflectance, at normal incidence, hold well below the gap and above the vibrations, and the polarisability is by Clausius and Mossotti's relation. A single permittivity is a mean over directions, and the single index and the reflectance follow from the mean electronic permittivity. The principal indices are listed lowest first, and the birefringence is their spread.", "Tensors have x along a and y in the plane of a and b, and a Born tensor is that of the atom at its site's listed position, with a row for each direction of the field. An element's sites are numbered in the structure's order.", "The structure's stability wasn't tested in HSE06.", "The values leave out spin–orbit coupling.", "The remaining notes are on the crystal's structure and ground state.", "r²SCAN+rVV10 puts Cu's and Ag's filled d levels too high, so such a compound's gap is typically 0.6 to 1.1 eV too narrow, and can close.", "With spin–orbit coupling a gap in r²SCAN+rVV10 is usually too narrow, so it needn't be nearer the real one than the gap without."], "caution": "Some of these results are doubtful; see the notes after them.", "structure": {"cell": {"a": 6.16, "c": 12.05}, "sites": [["Ag", "2a", 0, 0, 0], ["Cu", "2c", 0, 0.5, 0.25], ["Al", "2b", 0, 0, 0.5], ["Al", "2d", 0, 0.5, 0.75], ["Te", "8g", 0.2372, 0.2445, 0.3692]], "relaxed_in": "r²SCAN+rVV10", "starting_structure": "a calculated one from the Open Quantum Materials Database"}, "values": {"electronic_permittivity": 7.55, "refractive_index": 2.75, "principal_refractive_indices": [2.744, 2.751, 2.751], "birefringence": 0.007, "reflectance_below_the_gap": 0.218, "electronic_polarisability_Å3_per_formula_unit": 37.4, "electronic_permittivity_tensor": [[7.57, 0, 0], [0, 7.57, 0], [0, 0, 7.53]], "born_charges_e": [{"site": "Ag", "mean": 0.95, "tensor": [[0.98, 0.02, 0], [-0.02, 0.98, 0], [0, 0, 0.9]]}, {"site": "Cu", "mean": 0.89, "tensor": [[0.95, -0.05, 0], [0.05, 0.95, 0], [0, 0, 0.76]]}, {"site": "Al1", "mean": 2.43, "tensor": [[2.26, 0.2, 0], [-0.2, 2.26, 0], [0, 0, 2.78]]}, {"site": "Al2", "mean": 2.45, "tensor": [[2.48, -0.17, 0], [0.17, 2.48, 0], [0, 0, 2.38]]}, {"site": "Te", "mean": -1.68, "tensor": [[-1.81, 0.02, 0.55], [0.02, -1.53, -0.02], [0.48, -0.03, -1.7]]}]}, "ground_state": {"method": "r²SCAN+rVV10", "program": "dft", "energy_above_hull_meV_per_atom": 7, "magnetic_order": "none"}, "notes_on_the_results": {"notes": ["The field's k-mesh was a little too coarse. So HSE06's response is corrected by two thirds of the change that r²SCAN shows from that mesh to a converged one, since HSE06's electronic permittivity changed by about that share in our tests. Uncorrected, the mean electronic permittivity is 7.36."]}, "run_times": {"this_property": ["HSE06 single point (8 atoms, 16 k-points): 14 s on 16 vCPUs (AMD EPYC).", "HSE06 DFPT permittivity and Born charges with their ground state (8 atoms, 16 k-points): 6.5 min on 16 vCPUs (AMD EPYC).", "HSE06 DFPT permittivity and Born charges with their ground state (8 atoms, 75 k-points): 13 min on 32 vCPUs (AMD EPYC).", "r²SCAN DFPT permittivity and Born charges with their ground state (8 atoms, 16 k-points): 78 s on 4 vCPUs (AMD EPYC).", "r²SCAN DFPT permittivity and Born charges with their ground state (8 atoms, 75 k-points): 78 s on 16 vCPUs (AMD EPYC).", "r²SCAN DFPT permittivity and Born charges with their ground state (8 atoms, 75 k-points, 6×6×6 k-mesh for the density and further k-points of its own for the field's response): 44 s on 16 vCPUs (AMD EPYC).", "Together these used 9.4 vCPU-hours."]}}